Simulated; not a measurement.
{"formula": "Mg3Rh2Pt", "space_group": "P4/mmm", "property": "relaxed structure and formation energy", "method": {"name": "r²SCAN", "program": "our DFT code", "known_error": "On alloys and other crystals with few anions or none in our tests, it missed measured formation enthalpies by 0.05 eV per atom and volumes by 1.5% on average. Its competing phases and elements may have used any of our builds. Put on one zero, their energies agreed within 0.13 meV per atom in nine of ten, but about one magnetic run in fifty ended in another state."}, "notes": ["A learned potential took the relaxation's first steps, and DFT finished it. No distortion of lower symmetry was looked for, except any that an order of spins or orbitals brings, so the crystal may be unstable against one.", "The values with spin–orbit coupling rest on a further run, with no atom moved. All the others leave it out. In our tests on six compounds, our DFT code and VASP differed by 0.01 eV per atom on average in the coupling's effect on the formation energy.", "The hull is built from a list of measured and predicted phases of these elements, in the same method. Most of those were relaxed by a learned potential and then loosely by DFT, which in a few left the potential's cell as it was.", "In our tests the cohesive energies of 22 transition metals missed by 0.4 eV per atom on average, and a compound carries its elements' errors in proportion.", "The states at the Fermi level are averaged over about 0.1 eV.", "A label such as Mg1 counts that element's sites, in the structure's order.", "The formation energy is relative to hcp Mg, fcc Rh and fcc Pt."], "values": {"formation_energy_eV_per_atom": -0.628, "energy_above_hull_meV_per_atom": 20, "cohesive_energy_eV_per_atom": 4.24, "band_gap_eV": 0.0, "states_at_fermi_level_per_eV_per_atom": 0.38, "unenhanced_sommerfeld_coefficient_mJ_per_K2_per_mol_of_atoms": 0.89, "density_g_per_cm3": 8.79, "volume_Å3_per_atom": 14.92, "magnetic_order": "none", "formation_energy_with_spin_orbit_eV_per_atom": -0.612, "band_gap_with_spin_orbit_eV": 0.0, "states_at_fermi_level_with_spin_orbit_per_eV_per_atom": 0.37, "dimensions_of_bonding": 3, "is_polar": false, "nearest_neighbours_Å": {"Mg–Rh": 2.66, "Mg–Pt": 2.72}, "neighbours": {"Mg1": "8 Rh at 2.68 Å and 6 Mg (2 at 3.04 and 4 at 3.10 Å)", "Mg2": "4 Rh at 2.66 Å, 4 Pt at 2.72 Å and 5 Mg (1 at 3.04 and 4 at 3.10 Å)", "Rh": "8 Mg (4 at 2.66 and 4 at 2.68 Å), 5 Rh (1 at 3.06 and 4 at 3.10 Å) and 1 Pt at 3.11 Å", "Pt": "8 Mg at 2.72 Å, 4 Pt at 3.10 Å and 2 Rh at 3.11 Å"}, "lowest_mixture_of_other_formulas": [{"formula": "Mg6Rh5Pt", "space_group": "Immm", "share_of_atoms": 0.5, "formation_energy_eV_per_atom": -0.557, "structure_is_from": "Alexandria"}, {"formula": "Mg2RhPt", "space_group": "Fm-3m", "share_of_atoms": 0.5, "formation_energy_eV_per_atom": -0.736, "structure_is_from": "the Materials Project"}], "energy_above_that_mixture_meV_per_atom": 18}, "structure": {"cell": {"a": 3.105, "c": 9.286}, "sites": [["Mg", "1a", 0, 0, 0], ["Mg", "2g", 0, 0, 0.3273], ["Rh", "2h", 0.5, 0.5, 0.1647], ["Pt", "1d", 0.5, 0.5, 0.5]], "relaxed_in": "r²SCAN", "before_relaxation": {"source": "a calculated one from the Alexandria database", "space_group": "P4/mmm", "cell": {"a": 3.136, "c": 9.362}, "sites": [["Mg", "1a", 0, 0, 0], ["Mg", "2g", 0, 0, 0.3264], ["Rh", "2h", 0.5, 0.5, 0.1643], ["Pt", "1d", 0.5, 0.5, 0.5]]}}, "notes_on_the_results": {"notes": ["The crystal lies 20 meV per atom above another structure of this formula, one built by analogy with a form of Rh₂PtZn₃, in space group P-3m1. That structure has a formation energy of −0.649 eV per atom and 14.9 Å³ per atom, and is listed with 12 atoms in its primitive cell. On its own mesh of k-points, that structure's gap is zero in r²SCAN.", "No lower state came from starting with parallel spins."]}, "run_times": {"relaxation_and_ground_state": ["The learned potential PET-MAD, first guess at the structure, which DFT may not use (6 atoms): 9 s on 4 vCPUs (AMD EPYC).", "Our DFT code, r²SCAN single point, 5 runs (6 atoms): from 7 s (384 k-points, light settings) to 15 s (384 k-points, spin-polarised, light settings) on 4 vCPUs (Intel Xeon), summing to 55 s.", "Our DFT code, r²SCAN relaxation (6 atoms, 432 k-points, 4 steps): 17 s on 4 vCPUs (Intel Xeon).", "Our DFT code, r²SCAN single point with band energies (6 atoms, 486 k-points, bands at 234 k-points): 23 s on 4 vCPUs (Intel Xeon).", "Our DFT code, r²SCAN single point with density of states (6 atoms, 200 k-points, 1,600-point k-mesh for the density of states): 16 s on 4 vCPUs (Intel Xeon).", "Our DFT code, r²SCAN+SOC single point with density of states (6 atoms, 200 k-points, 1,600-point k-mesh for the density of states): 8 s on 16 vCPUs (AMD EPYC).", "Together these used 10 vCPU-minutes."]}}